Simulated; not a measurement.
{"formula": "Na4Cd3PuO8", "space_group": "R-3m", "property": "band gap", "method": {"name": "HSE06, without phonons or spin–orbit coupling", "program": "dft", "known_error": "We have no test on such magnets, and in our tests on four magnetic dioxides of actinides HSE06 missed the measured gap by 0.3 eV on average."}, "notes": ["Whether the gap is direct is left open, since the calculated cell is nearly 4 copies of a smaller one, whose bands it folds together.", "HSE06 with spin–orbit coupling isn't set up here for magnets.", "Spin–orbit coupling, which is left out, splits a partly filled f shell, and may change this gap markedly.", "The remaining notes are on the crystal's structure and ground state.", "A partly filled 5f shell has several states in r²SCAN, and a calculation can end in one that is up to 0.1 eV per atom above the lowest, with another gap and another ranking of the magnetic orders.", "r²SCAN puts the filled 5f levels of plutonium too high and the empty ones too low, so the real gap may be much wider than r²SCAN's, as it was by 1.5 to 2 eV in our tests of three dioxides.", "r²SCAN can choose the wrong magnetic order, or give one to a crystal that really has none."], "caution": "The crystal's structure or ground state is in some doubt; see the notes after the results.", "values": {"band_gap_eV": 2.02, "gap_type": null, "least_direct_gap_eV": null, "band_gap_with_spin_orbit_eV": null}, "structure": {"cell": {"a": 6.685, "c": 16.325}, "sites": [["Na", "3a", 0, 0, 0], ["Na", "9e", 0.5, 0, 0], ["Cd", "9d", 0.5, 0, 0.5], ["Pu", "3b", 0, 0, 0.5], ["O", "6c", 0, 0, 0.234], ["O", "18h", 0.1461, 0.8539, 0.5758]], "relaxed_in": "r²SCAN", "starting_structure": "a calculated one from the Alexandria database"}, "ground_state": {"method": "r²SCAN", "program": "dft", "energy_above_hull_meV_per_atom": 56, "band_gap_eV": 0.77, "band_gap_with_spin_orbit_eV": 0.0, "magnetic_order": "ferromagnetic", "kind_of_order_is_decided_in_this_method": false}, "notes_on_the_results": {"notes": ["The remaining notes are on the crystal's structure and ground state.", "The ground state's moments on plutonium are the spins alone, without the orbital moments that spin–orbit coupling brings. The real moments on plutonium, and their order, may be quite different, or they may vanish.", "The magnetic order is undecided, since the lowest states are too close to rank with confidence."]}, "run_times": {"this_property": ["HSE06 single point with band energies, 2 runs (16 atoms, 3×3×3 k-mesh, bands at 4 k-points, spin-polarised): 2.4 to 9.0 min each on 16 vCPUs (Intel Xeon).", "PBEsol+U single point, 2 runs (16 atoms, 16 k-points, spin-polarised): 12 to 15 s each on 4 vCPUs (Intel Xeon).", "PBEsol+U search for the lowest filling of the orbitals (16 atoms, 16 k-points, spin-polarised, light settings): 4.0 min on 4 vCPUs (Intel Xeon).", "Together these used 3.3 vCPU-hours."]}}